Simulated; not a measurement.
{"formula": "Zr3NiPt2ZnGa2", "space_group": "Amm2", "property": "Bader charges", "method": {"name": "r²SCAN, with Bader's analysis of the density", "program": "our DFT code", "known_error": "In our tests on over 100 crystals, our DFT code's and VASP's mean charges of an element differed by 0.01 e in the median, and by about 0.3 e at most, in perchlorates, where our DFT code's match a calculation with all the electrons."}, "notes": ["A Bader charge is not an oxidation state: in a salt it's usually smaller, and in an alloy it also counts how the atoms share the space.", "Our own script averages the atoms' charges, and gives any maximum of the density on a bond between two like atoms of a non-metal or metalloid to those atoms.", "Electrons between the atoms, as in an electride, count as an atom's unless the density has a maximum there.", "The values leave out spin–orbit coupling."], "values": {"mean_charges_e": {"Zr": 1.72, "Ni": -0.92, "Pt": -1.95, "Zn": -0.15, "Ga": -0.1}, "mean_basin_volumes_Å3": {"Zr": 13.5, "Ni": 15.5, "Pt": 24.2, "Zn": 15.0, "Ga": 16.0}}, "structure": {"cell": {"a": 3.438, "b": 12.354, "c": 7.145}, "sites": [["Zr", "2a", 0, 0, 0], ["Zr", "4d", 0, 0.1936, 0.4053], ["Ni", "2a", 0, 0, 0.6074], ["Pt", "4e", 0.5, 0.168, 0.1017], ["Zn", "2b", 0.5, 0, 0.3467], ["Ga", "4e", 0.5, 0.1255, 0.7286]], "relaxed_in": "r²SCAN", "starting_structure": "a calculated one from the Open Quantum Materials Database"}, "ground_state": {"method": "r²SCAN", "program": "our DFT code", "energy_above_hull_meV_per_atom": 8, "magnetic_order": "none"}, "run_times": {"this_property": ["Our DFT code, r²SCAN single point with Bader charges (9 atoms, 600 k-points): 58 s on 4 vCPUs (AMD EPYC)."]}}